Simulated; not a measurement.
{"material": "amorphous LuNbO₄ on 4H-SiC", "family": "amorphous insulators on GaN and silicon carbide", "design": {"channel": "4H-SiC", "host": "Nb", "guest": "Lu", "share": 0.5, "nitrogen": 0}, "what": "one periodic stack of amorphous LuNbO₄ and 4H-SiC(0001), with two interfaces", "formula": "Lu15Nb15C120H24O72Si120", "method": "Quenched from the melt with the learned potential PET-MAD, and partly relaxed in r²SCAN with the channel's inner planes held. The barriers use this stack's line-up, HSE06 edges for the channel, and dielectric-dependent PBE0 edges for the vibrating glass. The channel is two mirrored halves, whose backs are capped with hydrogen and face each other across a gap.", "check_against_measurements": {"summary": "Barriers for holes were compared with 18 photoemission values from three groups, mostly of simple oxides on GaN. A change of insulator within one group's values was 0.63 eV off, against 1.03 eV for predicting no change, but among the metal oxides alone it was hardly better than predicting no change. Barriers for electrons failed the same check (1.6 eV off, no better than no change), and oxynitrides, the interface's own dipole and the other properties are unchecked.", "properties": {"barrier for holes": {"bar": "missed, with an error in a change of 0.63 eV, where 0.5 was allowed and predicting no change gives 1.03", "least_change_taken_as_resolved": "0.65 eV"}}, "failed": {"barrier for electrons": "an error in a change of 1.63 eV, against a bar of 0.50 and 1.60 for predicting no change"}}, "known_limit": "Against 12 measured cases on GaN and SiC, ten of this method's conduction edges were within about 0.8 eV, as often high as low. MgO's was about 3 eV too low, and that of an oxide of Al and Ti 1.5 eV too high. So a change in the barrier for electrons between insulators was no better than predicting none.", "caveats": ["By our own rule, a cell is partly crystallised if its cations' strongest Bragg peak is over half a perfect crystal's. Glassy ones have 0.15 to 0.4 of it, and some lie between.", "The hybrid's gaps of these glasses can miss those of real films by about 2 eV either way. Silica's is 9.9 eV against a measured 8.9 (Afanas'ev and Stesmans, 2000), and MgO's barriers on GaN are 2.3 eV for holes and 0.1 for electrons, against a measured 1.2 and 2.8 (Supardan and colleagues, 2019)."], "quench_ps": 13.8, "partly_crystallised": false, "strongest_bragg_peak_of_the_cations": 0.488, "barriers_ev": {"electrons": -0.248, "holes": 2.505}, "r2scan_gap_at_one_k_point_ev": 1.927, "largest_force_left_ev_angstrom": 0.083, "structure_from_learned_potential": {"lattice_angstrom": [[9.228, 5.328, 0.0], [-9.228, 5.328, 0.0], [0.0, 0.0, 43.819]], "sites_fractional": [["Si", 0.0013, 0.5002, 0.6258], ["Si", 0.1681, 0.8299, 0.6236], ["Si", 0.9953, 0.9937, 0.6259], ["Si", 0.1652, 0.3308, 0.6269], ["Si", 0.3338, 0.6631, 0.6229], ["Si", 0.332, 0.1631, 0.6239], ["Si", 0.4981, 0.4925, 0.6264], ["Si", 0.6681, 0.8324, 0.6262], ["Si", 0.4973, 0.9962, 0.6251], ["Si", 0.6599, 0.3273, 0.6271], ["Si", 0.8307, 0.6641, 0.6265], ["Si", 0.8369, 0.1711, 0.6271], ["C", 0.1672, 0.6649, 0.6098], ["C", 0.3327, 0.9973, 0.61], ["C", 0.1633, 0.1623, 0.6117], ["C", 0.3336, 0.4956, 0.6114], ["C", 0.502, 0.8321, 0.611], ["C", 0.4984, 0.3295, 0.6104], ["C", 0.6643, 0.6635, 0.6121], ["C", 0.8326, 0.0006, 0.612], ["C", 0.666, 0.1645, 0.6122], ["C", 0.8294, 0.4963, 0.6129], ["C", 0.9987, 0.8288, 0.6113], ["C", 0.0008, 0.3333, 0.611], ["Si", 0.1664, 0.6661, 0.5674], ["Si", 0.3334, 0.9997, 0.5674], ["Si", 0.1655, 0.1659, 0.5684], ["Si", 0.3333, 0.4987, 0.5682], ["Si", 0.501, 0.8335, 0.5679], ["Si", 0.5001, 0.3329, 0.5678], ["Si", 0.666, 0.6659, 0.5685], ["Si", 0.8332, 0.0006, 0.5685], ["Si", 0.6669, 0.1667, 0.5686], ["Si", 0.8321, 0.499, 0.5689], ["Si", 0.9995, 0.8324, 0.5681], ["Si", 0.0, 0.3331, 0.5683], ["C", 0.1667, 0.5, 0.5537], ["C", 0.3333, 0.8333, 0.5537], ["C", 0.1667, 1.0, 0.5537], ["C", 0.3333, 0.3333, 0.5537], ["C", 0.5, 0.6667, 0.5537], ["C", 0.5, 0.1667, 0.5537], ["C", 0.6667, 0.5, 0.5537], ["C", 0.8333, 0.8333, 0.5537], ["C", 0.6667, 1.0, 0.5537], ["C", 0.8333, 0.3333, 0.5537], ["C", 0.0, 0.6667, 0.5537], ["C", 0.0, 0.1667, 0.5537], ["Si", 0.1667, 0.5, 0.5105], ["Si", 0.3333, 0.8333, 0.5105], ["Si", 0.1667, 1.0, 0.5105], ["Si", 0.3333, 0.3333, 0.5105], ["Si", 0.5, 0.6667, 0.5105], ["Si", 0.5, 0.1667, 0.5105], ["Si", 0.6667, 0.5, 0.5105], ["Si", 0.8333, 0.8333, 0.5105], ["Si", 0.6667, 1.0, 0.5105], ["Si", 0.8333, 0.3333, 0.5105], ["Si", 0.0, 0.6667, 0.5105], ["Si", 0.0, 0.1667, 0.5105], ["C", 0.1667, 0.6667, 0.4961], ["C", 0.3333, 0.0, 0.4961], ["C", 0.1667, 0.1667, 0.4961], ["C", 0.3333, 0.5, 0.4961], ["C", 0.5, 0.8333, 0.4961], ["C", 0.5, 0.3333, 0.4961], ["C", 0.6667, 0.6667, 0.4961], ["C", 0.8333, 0.0, 0.4961], ["C", 0.6667, 0.1667, 0.4961], ["C", 0.8333, 0.5, 0.4961], ["C", 0.0, 0.8333, 0.4961], ["C", 0.0, 0.3333, 0.4961], ["Si", 0.1667, 0.6667, 0.453], ["Si", 0.3333, 0.0, 0.453], ["Si", 0.1667, 0.1667, 0.453], ["Si", 0.3333, 0.5, 0.453], ["Si", 0.5, 0.8333, 0.453], ["Si", 0.5, 0.3333, 0.453], ["Si", 0.6667, 0.6667, 0.453], ["Si", 0.8333, 0.0, 0.453], ["Si", 0.6667, 0.1667, 0.453], ["Si", 0.8333, 0.5, 0.453], ["Si", 0.0, 0.8333, 0.453], ["Si", 0.0, 0.3333, 0.453], ["C", 1.0, 0.5, 0.4388], ["C", 0.1667, 0.8333, 0.4388], ["C", 0.0, 0.0, 0.4388], ["C", 0.1667, 0.3333, 0.4388], ["C", 0.3333, 0.6667, 0.4388], ["C", 0.3333, 0.1667, 0.4388], ["C", 0.5, 0.5, 0.4388], ["C", 0.6667, 0.8333, 0.4388], ["C", 0.5, 1.0, 0.4388], ["C", 0.6667, 0.3333, 0.4388], ["C", 0.8333, 0.6667, 0.4388], ["C", 0.8333, 0.1667, 0.4388], ["Si", 1.0, 0.5, 0.3956], ["Si", 0.1667, 0.8333, 0.3956], ["Si", 0.0, 0.0, 0.3956], ["Si", 0.1667, 0.3333, 0.3956], ["Si", 0.3333, 0.6667, 0.3956], ["Si", 0.3333, 0.1667, 0.3956], ["Si", 0.5, 0.5, 0.3956], ["Si", 0.6667, 0.8333, 0.3956], ["Si", 0.5, 1.0, 0.3956], ["Si", 0.6667, 0.3333, 0.3956], ["Si", 0.8333, 0.6667, 0.3956], ["Si", 0.8333, 0.1667, 0.3956], ["C", 0.1667, 0.6667, 0.3812], ["C", 0.3333, 0.0, 0.3812], ["C", 0.1667, 0.1667, 0.3812], ["C", 0.3333, 0.5, 0.3812], ["C", 0.5, 0.8333, 0.3812], ["C", 0.5, 0.3333, 0.3812], ["C", 0.6667, 0.6667, 0.3812], ["C", 0.8333, 0.0, 0.3812], ["C", 0.6667, 0.1667, 0.3812], ["C", 0.8333, 0.5, 0.3812], ["C", 0.0, 0.8333, 0.3812], ["C", 0.0, 0.3333, 0.3812], ["H", 0.1667, 0.6667, 0.3567], ["H", 0.3333, 0.0, 0.3567], ["H", 0.1667, 0.1667, 0.3567], ["H", 0.3333, 0.5, 0.3567], ["H", 0.5, 0.8333, 0.3567], ["H", 0.5, 0.3333, 0.3567], ["H", 0.6667, 0.6667, 0.3567], ["H", 0.8333, 0.0, 0.3567], ["H", 0.6667, 0.1667, 0.3567], ["H", 0.8333, 0.5, 0.3567], ["H", 0.0, 0.8333, 0.3567], ["H", 0.0, 0.3333, 0.3567], ["Si", 0.9995, 0.5064, 0.9992], ["Si", 0.1642, 0.84, 0.0006], ["Si", 0.997, 0.0042, 0.0007], ["Si", 0.1663, 0.3373, 0.9993], ["Si", 0.3318, 0.6694, 0.9992], ["Si", 0.3295, 0.1685, 0.0002], ["Si", 0.5022, 0.5041, 0.9998], ["Si", 0.6661, 0.8387, 0.0], ["Si", 0.494, 0.0013, 0.9988], ["Si", 0.6679, 0.3406, 0.9993], ["Si", 0.8323, 0.6707, 0.0012], ["Si", 0.8302, 0.1703, 0.9988], ["C", 0.1658, 0.6705, 0.0139], ["C", 0.3319, 0.0042, 0.0148], ["C", 0.1645, 0.1706, 0.0144], ["C", 0.3326, 0.5026, 0.0138], ["C", 0.4978, 0.8359, 0.0136], ["C", 0.4992, 0.3352, 0.0137], ["C", 0.6664, 0.6717, 0.0145], ["C", 0.8316, 0.0055, 0.0143], ["C", 0.6642, 0.1699, 0.0131], ["C", 0.8336, 0.5038, 0.0146], ["C", 0.9971, 0.8379, 0.0148], ["C", 0.9985, 0.3371, 0.0129], ["Si", 0.1665, 0.6671, 0.0571], ["Si", 0.3335, 0.0009, 0.0575], ["Si", 0.1664, 0.1675, 0.0575], ["Si", 0.3331, 0.5004, 0.0571], ["Si", 0.4994, 0.8336, 0.057], ["Si", 0.4999, 0.3333, 0.0571], ["Si", 0.6665, 0.6677, 0.0575], ["Si", 0.833, 0.0011, 0.0574], ["Si", 0.6662, 0.1671, 0.0568], ["Si", 0.8335, 0.5004, 0.0575], ["Si", 0.9995, 0.8342, 0.0577], ["Si", 0.9997, 0.3339, 0.0568], ["C", 0.1667, 0.5, 0.0717], ["C", 0.3333, 0.8333, 0.0717], ["C", 0.1667, 1.0, 0.0717], ["C", 0.3333, 0.3333, 0.0717], ["C", 0.5, 0.6667, 0.0717], ["C", 0.5, 0.1667, 0.0717], ["C", 0.6667, 0.5, 0.0717], ["C", 0.8333, 0.8333, 0.0717], ["C", 0.6667, 1.0, 0.0717], ["C", 0.8333, 0.3333, 0.0717], ["C", 0.0, 0.6667, 0.0717], ["C", 0.0, 0.1667, 0.0717], ["Si", 0.1667, 0.5, 0.1149], ["Si", 0.3333, 0.8333, 0.1149], ["Si", 0.1667, 1.0, 0.1149], ["Si", 0.3333, 0.3333, 0.1149], ["Si", 0.5, 0.6667, 0.1149], ["Si", 0.5, 0.1667, 0.1149], ["Si", 0.6667, 0.5, 0.1149], ["Si", 0.8333, 0.8333, 0.1149], ["Si", 0.6667, 1.0, 0.1149], ["Si", 0.8333, 0.3333, 0.1149], ["Si", 0.0, 0.6667, 0.1149], ["Si", 0.0, 0.1667, 0.1149], ["C", 0.1667, 0.6667, 0.1293], ["C", 0.3333, 0.0, 0.1293], ["C", 0.1667, 0.1667, 0.1293], ["C", 0.3333, 0.5, 0.1293], ["C", 0.5, 0.8333, 0.1293], ["C", 0.5, 0.3333, 0.1293], ["C", 0.6667, 0.6667, 0.1293], ["C", 0.8333, 0.0, 0.1293], ["C", 0.6667, 0.1667, 0.1293], ["C", 0.8333, 0.5, 0.1293], ["C", 0.0, 0.8333, 0.1293], ["C", 0.0, 0.3333, 0.1293], ["Si", 0.1667, 0.6667, 0.1724], ["Si", 0.3333, 0.0, 0.1724], ["Si", 0.1667, 0.1667, 0.1724], ["Si", 0.3333, 0.5, 0.1724], ["Si", 0.5, 0.8333, 0.1724], ["Si", 0.5, 0.3333, 0.1724], ["Si", 0.6667, 0.6667, 0.1724], ["Si", 0.8333, 0.0, 0.1724], ["Si", 0.6667, 0.1667, 0.1724], ["Si", 0.8333, 0.5, 0.1724], ["Si", 0.0, 0.8333, 0.1724], ["Si", 0.0, 0.3333, 0.1724], ["C", 1.0, 0.5, 0.1866], ["C", 0.1667, 0.8333, 0.1866], ["C", 0.0, 0.0, 0.1866], ["C", 0.1667, 0.3333, 0.1866], ["C", 0.3333, 0.6667, 0.1866], ["C", 0.3333, 0.1667, 0.1866], ["C", 0.5, 0.5, 0.1866], ["C", 0.6667, 0.8333, 0.1866], ["C", 0.5, 1.0, 0.1866], ["C", 0.6667, 0.3333, 0.1866], ["C", 0.8333, 0.6667, 0.1866], ["C", 0.8333, 0.1667, 0.1866], ["Si", 1.0, 0.5, 0.2298], ["Si", 0.1667, 0.8333, 0.2298], ["Si", 0.0, 0.0, 0.2298], ["Si", 0.1667, 0.3333, 0.2298], ["Si", 0.3333, 0.6667, 0.2298], ["Si", 0.3333, 0.1667, 0.2298], ["Si", 0.5, 0.5, 0.2298], ["Si", 0.6667, 0.8333, 0.2298], ["Si", 0.5, 1.0, 0.2298], ["Si", 0.6667, 0.3333, 0.2298], ["Si", 0.8333, 0.6667, 0.2298], ["Si", 0.8333, 0.1667, 0.2298], ["C", 0.1667, 0.6667, 0.2442], ["C", 0.3333, 0.0, 0.2442], ["C", 0.1667, 0.1667, 0.2442], ["C", 0.3333, 0.5, 0.2442], ["C", 0.5, 0.8333, 0.2442], ["C", 0.5, 0.3333, 0.2442], ["C", 0.6667, 0.6667, 0.2442], ["C", 0.8333, 0.0, 0.2442], ["C", 0.6667, 0.1667, 0.2442], ["C", 0.8333, 0.5, 0.2442], ["C", 0.0, 0.8333, 0.2442], ["C", 0.0, 0.3333, 0.2442], ["H", 0.1667, 0.6667, 0.2687], ["H", 0.3333, 0.0, 0.2687], ["H", 0.1667, 0.1667, 0.2687], ["H", 0.3333, 0.5, 0.2687], ["H", 0.5, 0.8333, 0.2687], ["H", 0.5, 0.3333, 0.2687], ["H", 0.6667, 0.6667, 0.2687], ["H", 0.8333, 0.0, 0.2687], ["H", 0.6667, 0.1667, 0.2687], ["H", 0.8333, 0.5, 0.2687], ["H", 0.0, 0.8333, 0.2687], ["H", 0.0, 0.3333, 0.2687], ["Nb", 0.3071, 0.7874, 0.6892], ["O", 0.2101, 0.6191, 0.7146], ["Nb", 0.0411, 0.696, 0.8186], ["O", 0.2405, 0.2139, 0.8322], ["O", 0.4726, 0.7936, 0.8408], ["O", 0.1606, 0.6656, 0.8411], ["Lu", 0.91, 0.7691, 0.8774], ["O", 0.1884, 0.5436, 0.9063], ["O", 0.6315, 0.3057, 0.6647], ["O", 0.0494, 0.8707, 0.8351], ["Nb", 0.7946, 0.7937, 0.6938], ["Nb", 0.8106, 0.2296, 0.8152], ["O", 0.2026, 0.8625, 0.7922], ["O", 0.8254, 0.1714, 0.9603], ["Lu", 0.6264, 0.1665, 0.9324], ["Lu", 0.6607, 0.1395, 0.6931], ["O", 0.3544, 0.4256, 0.7836], ["O", 0.6808, 0.023, 0.9059], ["O", 0.5268, 0.9983, 0.7722], ["Nb", 0.2182, 0.0379, 0.8104], ["O", 0.4283, 0.7101, 0.7629], ["Nb", 0.6532, 0.8252, 0.8231], ["O", 0.7099, 0.0298, 0.8323], ["Lu", 0.5578, 0.5869, 0.7601], ["O", 0.3261, 0.6644, 0.9615], ["O", 0.4842, 0.8913, 0.7132], ["Lu", 0.2596, 0.2582, 0.7522], ["O", 0.9937, 0.0144, 0.963], ["O", 0.4528, 0.4274, 0.7249], ["O", 0.5376, 0.1862, 0.8893], ["Nb", 0.9319, 0.0727, 0.7553], ["O", 0.2269, 0.8679, 0.7202], ["O", 0.828, 0.8526, 0.9101], ["O", 0.2863, 0.1713, 0.7131], ["O", 0.7299, 0.5523, 0.899], ["O", 0.3413, 0.0344, 0.841], ["O", 0.291, 0.3028, 0.9101], ["O", 0.865, 0.5962, 0.8403], ["O", 0.5611, 0.6179, 0.8124], ["O", 0.6791, 0.8573, 0.9627], ["Nb", 0.5845, 0.8915, 0.7496], ["O", 0.4667, 0.6456, 0.8929], ["O", 0.4855, 0.9853, 0.6625], ["O", 0.6846, 0.8342, 0.6641], ["O", 0.5577, 0.2335, 0.7206], ["O", 0.8425, 0.1902, 0.6646], ["Lu", 0.3452, 0.189, 0.875], ["O", 0.9907, 0.1506, 0.9158], ["O", 0.2785, 0.4937, 0.8446], ["O", 0.6247, 0.2153, 0.8259], ["O", 0.7227, 0.8712, 0.7794], ["O", 0.941, 0.9367, 0.7199], ["O", 0.0829, 0.0515, 0.7751], ["Lu", 0.2412, 0.7473, 0.757], ["Nb", 0.3887, 0.4315, 0.826], ["O", 0.3489, 0.8366, 0.8902], ["O", 0.1634, 0.3323, 0.6636], ["O", 0.6473, 0.7475, 0.723], ["Lu", 0.0484, 0.3901, 0.6936], ["O", 0.1652, 0.0166, 0.9036], ["O", 0.3059, 0.1624, 0.9628], ["Lu", 0.372, 0.5158, 0.933], ["O", 0.3367, 0.6753, 0.6601], ["Lu", 0.2191, 0.7533, 0.9322], ["Nb", 0.8321, 0.5403, 0.932], ["O", 0.1845, 0.8354, 0.6618], ["O", 0.9803, 0.9692, 0.663], ["O", 0.8994, 0.3527, 0.8461], ["O", 0.0592, 0.241, 0.7348], ["O", 0.0158, 0.5139, 0.6621], ["Lu", 0.5729, 0.2218, 0.7714], ["O", 0.9975, 0.5112, 0.9609], ["O", 0.8219, 0.3666, 0.9105], ["O", 0.484, 0.0013, 0.9618], ["O", 0.7745, 0.8197, 0.8493], ["O", 0.683, 0.3569, 0.9615], ["O", 0.8232, 0.6758, 0.6642], ["O", 0.167, 0.339, 0.961], ["Nb", 0.1593, 0.135, 0.9332], ["O", 0.4962, 0.4653, 0.6635], ["O", 0.8314, 0.6603, 0.9638], ["O", 0.9187, 0.1584, 0.7912], ["Lu", 0.7148, 0.3884, 0.8643], ["O", 0.7614, 0.0589, 0.7318], ["O", 0.8046, 0.3258, 0.7794], ["Nb", 0.8477, 0.5092, 0.7468], ["Lu", 0.0053, 0.3538, 0.9282], ["O", 0.161, 0.8503, 0.9643], ["O", 0.844, 0.6499, 0.7234], ["Lu", 0.1459, 0.9812, 0.6925], ["O", 0.5117, 0.5092, 0.9633], ["O", 0.0035, 0.6792, 0.9117], ["O", 0.8633, 0.3865, 0.7195], ["O", 0.3323, 0.1575, 0.6614], ["O", 0.507, 0.391, 0.8521], ["O", 0.0155, 0.6105, 0.7753], ["Lu", 0.5221, 0.0104, 0.8593], ["Nb", 0.4655, 0.311, 0.6929], ["O", 0.3592, 0.1636, 0.7817], ["Nb", 0.326, 0.6597, 0.8733], ["Nb", 0.8003, 0.981, 0.9302], ["O", 0.668, 0.4612, 0.7664]]}, "structure_after_r2scan": {"lattice_angstrom": [[9.228, 5.328, 0.0], [-9.228, 5.328, 0.0], [0.0, 0.0, 43.819]], "sites_fractional": [["Si", 0.0018, 0.4991, 0.6258], ["Si", 0.169, 0.8293, 0.6236], ["Si", 0.9963, 0.9932, 0.6257], ["Si", 0.1659, 0.33, 0.6268], ["Si", 0.3338, 0.6621, 0.623], ["Si", 0.3327, 0.1629, 0.6239], ["Si", 0.4988, 0.4913, 0.6264], ["Si", 0.669, 0.8318, 0.626], ["Si", 0.498, 0.9953, 0.6251], ["Si", 0.6611, 0.3263, 0.6268], ["Si", 0.8316, 0.6633, 0.6265], ["Si", 0.838, 0.1701, 0.6269], ["C", 0.1675, 0.664, 0.6099], ["C", 0.3335, 0.9972, 0.6102], ["C", 0.164, 0.1618, 0.6119], ["C", 0.3344, 0.4952, 0.6116], ["C", 0.5023, 0.8311, 0.6111], ["C", 0.4992, 0.3288, 0.6104], ["C", 0.665, 0.6628, 0.6122], ["C", 0.8336, 0.9998, 0.612], ["C", 0.6667, 0.1634, 0.6122], ["C", 0.8303, 0.4957, 0.613], ["C", 0.9997, 0.8282, 0.6115], ["C", 0.0015, 0.3327, 0.6111], ["Si", 0.1664, 0.666, 0.5674], ["Si", 0.3335, 0.9997, 0.5675], ["Si", 0.1656, 0.1657, 0.5684], ["Si", 0.3335, 0.4987, 0.5682], ["Si", 0.5011, 0.8333, 0.5679], ["Si", 0.5001, 0.3327, 0.5678], ["Si", 0.666, 0.6657, 0.5685], ["Si", 0.8335, 0.0005, 0.5685], ["Si", 0.6668, 0.1663, 0.5685], ["Si", 0.8322, 0.4989, 0.5688], ["Si", 0.9998, 0.8322, 0.5681], ["Si", 0.0002, 0.333, 0.5683], ["C", 0.1667, 0.5, 0.5537], ["C", 0.3333, 0.8333, 0.5537], ["C", 0.1667, 1.0, 0.5537], ["C", 0.3333, 0.3333, 0.5537], ["C", 0.5, 0.6667, 0.5537], ["C", 0.5, 0.1667, 0.5537], ["C", 0.6667, 0.5, 0.5537], ["C", 0.8333, 0.8333, 0.5537], ["C", 0.6667, 1.0, 0.5537], ["C", 0.8333, 0.3333, 0.5537], ["C", 0.0, 0.6667, 0.5537], ["C", 0.0, 0.1667, 0.5537], ["Si", 0.1667, 0.5, 0.5105], ["Si", 0.3333, 0.8333, 0.5105], ["Si", 0.1667, 1.0, 0.5105], ["Si", 0.3333, 0.3333, 0.5105], ["Si", 0.5, 0.6667, 0.5105], ["Si", 0.5, 0.1667, 0.5105], ["Si", 0.6667, 0.5, 0.5105], ["Si", 0.8333, 0.8333, 0.5105], ["Si", 0.6667, 1.0, 0.5105], ["Si", 0.8333, 0.3333, 0.5105], ["Si", 0.0, 0.6667, 0.5105], ["Si", 0.0, 0.1667, 0.5105], ["C", 0.1667, 0.6667, 0.4961], ["C", 0.3333, 0.0, 0.4961], ["C", 0.1667, 0.1667, 0.4961], ["C", 0.3333, 0.5, 0.4961], ["C", 0.5, 0.8333, 0.4961], ["C", 0.5, 0.3333, 0.4961], ["C", 0.6667, 0.6667, 0.4961], ["C", 0.8333, 0.0, 0.4961], ["C", 0.6667, 0.1667, 0.4961], ["C", 0.8333, 0.5, 0.4961], ["C", 0.0, 0.8333, 0.4961], ["C", 0.0, 0.3333, 0.4961], ["Si", 0.1667, 0.6667, 0.453], ["Si", 0.3333, 0.0, 0.453], ["Si", 0.1667, 0.1667, 0.453], ["Si", 0.3333, 0.5, 0.453], ["Si", 0.5, 0.8333, 0.453], ["Si", 0.5, 0.3333, 0.453], ["Si", 0.6667, 0.6667, 0.453], ["Si", 0.8333, 0.0, 0.453], ["Si", 0.6667, 0.1667, 0.453], ["Si", 0.8333, 0.5, 0.453], ["Si", 0.0, 0.8333, 0.453], ["Si", 0.0, 0.3333, 0.453], ["C", 1.0, 0.5, 0.4388], ["C", 0.1667, 0.8333, 0.4388], ["C", 0.0, 0.0, 0.4388], ["C", 0.1667, 0.3333, 0.4388], ["C", 0.3333, 0.6667, 0.4388], ["C", 0.3333, 0.1667, 0.4388], ["C", 0.5, 0.5, 0.4388], ["C", 0.6667, 0.8333, 0.4388], ["C", 0.5, 1.0, 0.4388], ["C", 0.6667, 0.3333, 0.4388], ["C", 0.8333, 0.6667, 0.4388], ["C", 0.8333, 0.1667, 0.4388], ["Si", 1.0, 0.5, 0.3956], ["Si", 0.1667, 0.8333, 0.3956], ["Si", 0.0, 0.0, 0.3956], ["Si", 0.1667, 0.3333, 0.3956], ["Si", 0.3333, 0.6667, 0.3956], ["Si", 0.3333, 0.1667, 0.3956], ["Si", 0.5, 0.5, 0.3956], ["Si", 0.6667, 0.8333, 0.3956], ["Si", 0.5, 1.0, 0.3956], ["Si", 0.6667, 0.3333, 0.3956], ["Si", 0.8333, 0.6667, 0.3956], ["Si", 0.8333, 0.1667, 0.3956], ["C", 0.1667, 0.6667, 0.3812], ["C", 0.3333, 0.0, 0.3812], ["C", 0.1667, 0.1667, 0.3812], ["C", 0.3333, 0.5, 0.3812], ["C", 0.5, 0.8333, 0.3812], ["C", 0.5, 0.3333, 0.3812], ["C", 0.6667, 0.6667, 0.3812], ["C", 0.8333, 0.0, 0.3812], ["C", 0.6667, 0.1667, 0.3812], ["C", 0.8333, 0.5, 0.3812], ["C", 0.0, 0.8333, 0.3812], ["C", 0.0, 0.3333, 0.3812], ["H", 0.1667, 0.6667, 0.3567], ["H", 0.3333, 0.0, 0.3567], ["H", 0.1667, 0.1667, 0.3567], ["H", 0.3333, 0.5, 0.3567], ["H", 0.5, 0.8333, 0.3567], ["H", 0.5, 0.3333, 0.3567], ["H", 0.6667, 0.6667, 0.3567], ["H", 0.8333, 0.0, 0.3567], ["H", 0.6667, 0.1667, 0.3567], ["H", 0.8333, 0.5, 0.3567], ["H", 0.0, 0.8333, 0.3567], ["H", 0.0, 0.3333, 0.3567], ["Si", 0.0009, 0.5055, 0.9995], ["Si", 0.1654, 0.8388, 0.0006], ["Si", 0.9983, 0.0033, 0.0007], ["Si", 0.1682, 0.3367, 0.9994], ["Si", 0.3336, 0.6684, 0.9996], ["Si", 0.3302, 0.1673, 0.0004], ["Si", 0.5037, 0.5031, 0.0001], ["Si", 0.6678, 0.838, 0.0001], ["Si", 0.4946, 0.0002, 0.9987], ["Si", 0.669, 0.3398, 0.9994], ["Si", 0.8334, 0.6697, 0.0012], ["Si", 0.8316, 0.1693, 0.9989], ["C", 0.1672, 0.6699, 0.0139], ["C", 0.3327, 0.0032, 0.0148], ["C", 0.1654, 0.1698, 0.0144], ["C", 0.3342, 0.5019, 0.0139], ["C", 0.4995, 0.8356, 0.0135], ["C", 0.5001, 0.3341, 0.0137], ["C", 0.6678, 0.6711, 0.0145], ["C", 0.833, 0.0046, 0.0143], ["C", 0.6652, 0.169, 0.0128], ["C", 0.8346, 0.5031, 0.0146], ["C", 0.9984, 0.8371, 0.0147], ["C", 0.9999, 0.3363, 0.0128], ["Si", 0.1667, 0.667, 0.0572], ["Si", 0.3335, 0.0007, 0.0575], ["Si", 0.1664, 0.1672, 0.0575], ["Si", 0.3333, 0.5001, 0.0571], ["Si", 0.4997, 0.8336, 0.057], ["Si", 0.5, 0.3329, 0.0571], ["Si", 0.6668, 0.6676, 0.0575], ["Si", 0.8332, 0.0009, 0.0574], ["Si", 0.6661, 0.1668, 0.0567], ["Si", 0.8336, 0.5002, 0.0575], ["Si", 0.9996, 0.834, 0.0576], ["Si", 0.9999, 0.3337, 0.0569], ["C", 0.1667, 0.5, 0.0717], ["C", 0.3333, 0.8333, 0.0717], ["C", 0.1667, 1.0, 0.0717], ["C", 0.3333, 0.3333, 0.0717], ["C", 0.5, 0.6667, 0.0717], ["C", 0.5, 0.1667, 0.0717], ["C", 0.6667, 0.5, 0.0717], ["C", 0.8333, 0.8333, 0.0717], ["C", 0.6667, 1.0, 0.0717], ["C", 0.8333, 0.3333, 0.0717], ["C", 0.0, 0.6667, 0.0717], ["C", 0.0, 0.1667, 0.0717], ["Si", 0.1667, 0.5, 0.1149], ["Si", 0.3333, 0.8333, 0.1149], ["Si", 0.1667, 1.0, 0.1149], ["Si", 0.3333, 0.3333, 0.1149], ["Si", 0.5, 0.6667, 0.1149], ["Si", 0.5, 0.1667, 0.1149], ["Si", 0.6667, 0.5, 0.1149], ["Si", 0.8333, 0.8333, 0.1149], ["Si", 0.6667, 1.0, 0.1149], ["Si", 0.8333, 0.3333, 0.1149], ["Si", 0.0, 0.6667, 0.1149], ["Si", 0.0, 0.1667, 0.1149], ["C", 0.1667, 0.6667, 0.1293], ["C", 0.3333, 0.0, 0.1293], ["C", 0.1667, 0.1667, 0.1293], ["C", 0.3333, 0.5, 0.1293], ["C", 0.5, 0.8333, 0.1293], ["C", 0.5, 0.3333, 0.1293], ["C", 0.6667, 0.6667, 0.1293], ["C", 0.8333, 0.0, 0.1293], ["C", 0.6667, 0.1667, 0.1293], ["C", 0.8333, 0.5, 0.1293], ["C", 0.0, 0.8333, 0.1293], ["C", 0.0, 0.3333, 0.1293], ["Si", 0.1667, 0.6667, 0.1724], ["Si", 0.3333, 0.0, 0.1724], ["Si", 0.1667, 0.1667, 0.1724], ["Si", 0.3333, 0.5, 0.1724], ["Si", 0.5, 0.8333, 0.1724], ["Si", 0.5, 0.3333, 0.1724], ["Si", 0.6667, 0.6667, 0.1724], ["Si", 0.8333, 0.0, 0.1724], ["Si", 0.6667, 0.1667, 0.1724], ["Si", 0.8333, 0.5, 0.1724], ["Si", 0.0, 0.8333, 0.1724], ["Si", 0.0, 0.3333, 0.1724], ["C", 1.0, 0.5, 0.1866], ["C", 0.1667, 0.8333, 0.1866], ["C", 0.0, 0.0, 0.1866], ["C", 0.1667, 0.3333, 0.1866], ["C", 0.3333, 0.6667, 0.1866], ["C", 0.3333, 0.1667, 0.1866], ["C", 0.5, 0.5, 0.1866], ["C", 0.6667, 0.8333, 0.1866], ["C", 0.5, 1.0, 0.1866], ["C", 0.6667, 0.3333, 0.1866], ["C", 0.8333, 0.6667, 0.1866], ["C", 0.8333, 0.1667, 0.1866], ["Si", 1.0, 0.5, 0.2298], ["Si", 0.1667, 0.8333, 0.2298], ["Si", 0.0, 0.0, 0.2298], ["Si", 0.1667, 0.3333, 0.2298], ["Si", 0.3333, 0.6667, 0.2298], ["Si", 0.3333, 0.1667, 0.2298], ["Si", 0.5, 0.5, 0.2298], ["Si", 0.6667, 0.8333, 0.2298], ["Si", 0.5, 1.0, 0.2298], ["Si", 0.6667, 0.3333, 0.2298], ["Si", 0.8333, 0.6667, 0.2298], ["Si", 0.8333, 0.1667, 0.2298], ["C", 0.1667, 0.6667, 0.2442], ["C", 0.3333, 0.0, 0.2442], ["C", 0.1667, 0.1667, 0.2442], ["C", 0.3333, 0.5, 0.2442], ["C", 0.5, 0.8333, 0.2442], ["C", 0.5, 0.3333, 0.2442], ["C", 0.6667, 0.6667, 0.2442], ["C", 0.8333, 0.0, 0.2442], ["C", 0.6667, 0.1667, 0.2442], ["C", 0.8333, 0.5, 0.2442], ["C", 0.0, 0.8333, 0.2442], ["C", 0.0, 0.3333, 0.2442], ["H", 0.1667, 0.6667, 0.2687], ["H", 0.3333, 0.0, 0.2687], ["H", 0.1667, 0.1667, 0.2687], ["H", 0.3333, 0.5, 0.2687], ["H", 0.5, 0.8333, 0.2687], ["H", 0.5, 0.3333, 0.2687], ["H", 0.6667, 0.6667, 0.2687], ["H", 0.8333, 0.0, 0.2687], ["H", 0.6667, 0.1667, 0.2687], ["H", 0.8333, 0.5, 0.2687], ["H", 0.0, 0.8333, 0.2687], ["H", 0.0, 0.3333, 0.2687], ["Nb", 0.3159, 0.7927, 0.6888], ["O", 0.2183, 0.6217, 0.7146], ["Nb", 0.0554, 0.6966, 0.8189], ["O", 0.2537, 0.2149, 0.8327], ["O", 0.4889, 0.794, 0.8419], ["O", 0.1776, 0.6668, 0.8406], ["Lu", 0.9292, 0.7753, 0.8783], ["O", 0.1968, 0.5433, 0.906], ["O", 0.6342, 0.3032, 0.6647], ["O", 0.0658, 0.8731, 0.8356], ["Nb", 0.8024, 0.7992, 0.6926], ["Nb", 0.8267, 0.2315, 0.8158], ["O", 0.2159, 0.8642, 0.7924], ["O", 0.8283, 0.1697, 0.9603], ["Lu", 0.6334, 0.1649, 0.9329], ["Lu", 0.6673, 0.1376, 0.6933], ["O", 0.3726, 0.4267, 0.7839], ["O", 0.6871, 0.0219, 0.9062], ["O", 0.5364, 0.9961, 0.772], ["Nb", 0.2311, 0.0384, 0.8107], ["O", 0.4422, 0.7093, 0.7632], ["Nb", 0.6698, 0.8276, 0.8232], ["O", 0.7237, 0.031, 0.8327], ["Lu", 0.5752, 0.5877, 0.7599], ["O", 0.3292, 0.6615, 0.9619], ["O", 0.4923, 0.8908, 0.7135], ["Lu", 0.2722, 0.2596, 0.7525], ["O", 0.9959, 0.0148, 0.9628], ["O", 0.4665, 0.4283, 0.7249], ["O", 0.5473, 0.186, 0.8897], ["Nb", 0.9446, 0.0743, 0.7554], ["O", 0.2358, 0.8703, 0.72], ["O", 0.8382, 0.8547, 0.91], ["O", 0.2994, 0.1685, 0.7142], ["O", 0.743, 0.5558, 0.8991], ["O", 0.3554, 0.0362, 0.8413], ["O", 0.2994, 0.302, 0.9103], ["O", 0.882, 0.5993, 0.8415], ["O", 0.5769, 0.6208, 0.8127], ["O", 0.6825, 0.8561, 0.9626], ["Nb", 0.5963, 0.8898, 0.7493], ["O", 0.4762, 0.645, 0.8943], ["O", 0.4871, 0.9832, 0.6628], ["O", 0.6863, 0.8355, 0.6641], ["O", 0.5698, 0.2355, 0.721], ["O", 0.8443, 0.1876, 0.6644], ["Lu", 0.3566, 0.1901, 0.8753], ["O", 0.9971, 0.1523, 0.9158], ["O", 0.2957, 0.4947, 0.8452], ["O", 0.6396, 0.216, 0.8264], ["O", 0.7378, 0.8737, 0.7794], ["O", 0.9517, 0.938, 0.72], ["O", 0.0955, 0.0518, 0.7753], ["Lu", 0.2562, 0.7503, 0.7567], ["Nb", 0.4055, 0.4324, 0.8262], ["O", 0.3602, 0.8375, 0.8903], ["O", 0.1657, 0.3306, 0.6636], ["O", 0.6579, 0.7505, 0.7229], ["Lu", 0.0595, 0.3975, 0.6938], ["O", 0.1697, 0.0146, 0.903], ["O", 0.307, 0.1595, 0.9628], ["Lu", 0.3756, 0.513, 0.9336], ["O", 0.3354, 0.6722, 0.6604], ["Lu", 0.232, 0.7569, 0.9326], ["Nb", 0.8408, 0.5411, 0.9326], ["O", 0.1866, 0.8344, 0.6619], ["O", 0.9817, 0.9675, 0.6631], ["O", 0.915, 0.3559, 0.8466], ["O", 0.0732, 0.2449, 0.7354], ["O", 0.0153, 0.511, 0.6622], ["Lu", 0.5844, 0.2196, 0.7716], ["O", 0.9999, 0.5089, 0.9611], ["O", 0.8286, 0.3654, 0.9107], ["O", 0.4846, 0.9989, 0.9616], ["O", 0.7936, 0.8231, 0.8488], ["O", 0.6869, 0.3554, 0.9615], ["O", 0.8251, 0.6747, 0.6645], ["O", 0.1712, 0.3386, 0.961], ["Nb", 0.1635, 0.1338, 0.9329], ["O", 0.4989, 0.4628, 0.6636], ["O", 0.8344, 0.6598, 0.9637], ["O", 0.9334, 0.1596, 0.7916], ["Lu", 0.7301, 0.3905, 0.8648], ["O", 0.7732, 0.0584, 0.7316], ["O", 0.8175, 0.3238, 0.7797], ["Nb", 0.8589, 0.5096, 0.7474], ["Lu", 0.0125, 0.3554, 0.9286], ["O", 0.163, 0.8469, 0.9642], ["O", 0.849, 0.6481, 0.7248], ["Lu", 0.1525, 0.9833, 0.6926], ["O", 0.5143, 0.506, 0.9636], ["O", 0.0148, 0.6792, 0.9125], ["O", 0.874, 0.3872, 0.72], ["O", 0.3339, 0.158, 0.6616], ["O", 0.5222, 0.3916, 0.8524], ["O", 0.0287, 0.6126, 0.7753], ["Lu", 0.5358, 0.0114, 0.8597], ["Nb", 0.4739, 0.3102, 0.6925], ["O", 0.3729, 0.1667, 0.7824], ["Nb", 0.338, 0.6599, 0.8736], ["Nb", 0.8067, 0.9798, 0.9307], ["O", 0.6809, 0.4598, 0.7681]]}, "definitions": "The barrier for holes is the channel's valence edge less the insulator's, and that for electrons is the insulator's conduction edge less the channel's. By our own rule, the glass's valence edge passes over one filled level for every 20 anions, which in oxides usually puts it 0.2 to 0.7 eV under the highest, and with nitrogen can put it further. Its conduction edge passes over up to as many empty levels that are spread over fewer than ten atoms.", "run_times": ["r²SCAN and HSE06 on the channel's crystal (8 atoms): 8 s on 16 vCPUs (Intel Xeon).", "melt, quench and vibrations of the glass with PET-MAD, 6 runs (102 atoms): 2,126 to 3,029 s each on 4 vCPUs (AMD EPYC).", "r²SCAN relaxation of the glass in the DFT code, 6 runs (102 atoms): 241 to 834 s each on 16 vCPUs (AMD EPYC, Intel Xeon).", "levels of the glass in the DFT code, once with HSE06 and twice with dielectric-dependent PBE0, 6 runs (102 atoms): 378 to 682 s each on 16 vCPUs (AMD EPYC, Intel Xeon).", "melt and quench of the insulator on the channel with PET-MAD, 10 runs (270 atoms): 638 to 2,855 s each on 16 vCPUs (AMD EPYC, Intel Xeon).", "r²SCAN relaxation of the stack in the DFT code, 10 runs (366 atoms): 293 to 807 s each on 16 vCPUs (AMD EPYC, Intel Xeon)."]}